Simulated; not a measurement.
{"fragment": "AlH2Cp", "formula": "AlC5H7", "abbreviations": {"Cp": "cyclopentadienyl, C5H5"}, "face": "η₂-CuAl(001)", "about": "Part of a network of reactions for the thermal atomic layer deposition of CuAl on itself. The slab was cut from the crystal at rev-vdW-DF2's lattice (a = 12.064, b = 4.085, c = 6.914 Å), and is 11.3 Å thick, with its lowest 70% of atoms held and Al and Cu outermost. That cell is monoclinic, with β = 124.9°. In rev-vdW-DF2 it had the lowest surface energy of 43 endings of 6 low-index faces that aren't polar, each in its smallest cell, at chemical potentials midway between those of the film's equilibria with its two neighbouring solids. In rev-vdW-DF2's tests of this slab with Cl, CO and an adatom, a finer k-mesh than the energies' moved an energy of adsorption by up to 0.02 eV (1.6%), a wider cell (where the site was the same) by 0.01 eV (1.1%), and more held layers by 0.05 eV (3.6%), where the percentages are of those energies' mean size. The film is taken to be this form of the crystal, though it may grow in another, or be amorphous.", "method": "Plane-wave PAW DFT. rev-vdW-DF2 made the structures and vibrations, from starts that learned potentials proposed, and r²SCAN+rVV10, optB88-vdW and RPBE are single points on those structures. optB88-vdW is close kin to rev-vdW-DF2, so their agreement shows little, and RPBE has no dispersion, so it binds large fragments too weakly. A star marks what is adsorbed. Each fragment is alone in its cell on a clean face, where a film that grows is crowded and rough. Energies are electronic, with no zero-point energy unless they say so. The slab is Al60Cu55, with its lowest 80 atoms held, in a cell of 1.23 nm² by 30 Å, with a dipole correction. Its k-mesh is 2×2 shifted for structures and 3×3 shifted for energies, which are extrapolated from a Gaussian smearing of 0.2 eV. Each energy had a search for lower electronic states. rev-vdW-DF2's also tested for a magnet, and the other methods have spin only where it found one. Free molecules and solids were relaxed in rev-vdW-DF2 too, in cells and meshes of their own, and each method has one cutoff for them and the slab. Atoms count as bonded within 1.22 times the sum of their covalent radii plus 0.1 Å, and hollows of different stacking aren't told apart. Wavenumbers are with the slab held still, so by the reduced mass the stretch of a bond to one of its atoms is too low, by up to about half where that atom is much the lighter.", "search": "The learned potential PET-MAD relaxed 112 starts, which were made by docking it at random sites. It then tried 96 changes to the lowest. Another learned potential relaxed 144 more starts. DFT relaxed 5 of the proposed structures.", "known_errors": ["Against 9 binding energies of H, O and small molecules on Ru, Rh and Ir, derived from measurements, the mean absolute error was 0.33 eV (29% of the mean size) in rev-vdW-DF2, 0.49 (43%) in r²SCAN+rVV10, 0.33 (29%) in optB88-vdW and 0.29 (25%) in RPBE. In rev-vdW-DF2, all of them were too strong. RPBE's error is mostly that of NH₃ and two alkanes, which it binds too weakly or not at all. In rev-vdW-DF2, 7 differences between them of over 0.2 eV (0.61 on average) were 25% off, and 100% had the right sign. So rev-vdW-DF2 missed our pass mark (0.2 eV and 25%, with differences under 50% off and 85% right in sign). Trends between faces are barely tested. No measured case had a halogen, a precursor or a large ligand, or was on Mo or a compound.", "In all 26 whole reactions that were checked against tabulated enthalpies (of metal halides, carbonyls and RuO₄), all four methods put the way from the gaseous precursor to the film too far uphill, by a mean 1.6 to 1.9 eV a molecule (47% to 57% of the mean size). Their spread doesn't show this error, and how it's shared among the steps is unknown.", "A random 75 early fragments were searched again, about three times as hard and from another seed. In rev-vdW-DF2 that found a state over 0.1 eV lower (3% of a mean formation energy) in 6 of them, by at most 0.8 eV. The larger ones among them had had about 50 to 65 starts on PET-MAD, where later ones have 112."], "first_starts_that_became_something_else_on_PET-MAD": {"AlH(Cp)* + H*": 6, "AlH(CpH)*": 2, "Al(Cp)* + H2*": 1}, "adsorption_energy_eV": {"reaction": "AlH2Cp(g) → AlH2(Cp)*", "rev-vdW-DF2": -2.15, "r²SCAN+rVV10": -2.39, "optB88-vdW": -2.19, "RPBE": -1.3, "range": "1.09 eV, 54% of their mean size (0.24 eV without RPBE)", "signs": "agree"}, "formation_energy_eV": {"reaction": "Al(solid) + 5 CH4(g) → AlH2(Cp)* + 6.5 H2(g)", "rev-vdW-DF2": 4.43, "r²SCAN+rVV10": 5.02, "optB88-vdW": 4.21, "RPBE": 5.86, "range": "1.65 eV, 34% of their mean size (0.81 eV without RPBE)", "signs": "agree"}, "desorption": {"about": "Whole, by detailed balance with an ideal gas, assuming that every collision sticks with no barrier, on 15 sites a nm². It may react sooner. The adsorbate's atoms vibrate harmonically on a rigid slab, with imaginary modes and those under 50 cm⁻¹ raised to that, which understates the entropy of what is loosely bound.", "°C": [200, 300, 400], "rev-vdW-DF2_zero_point_change_on_adsorbing_eV": 0.05, "free_energy_of_adsorption_at_10_Pa_eV": {"rev-vdW-DF2": [-0.79, -0.52, -0.25], "r²SCAN+rVV10": [-1.03, -0.76, -0.49], "optB88-vdW": [-0.83, -0.56, -0.29], "RPBE": [0.06, 0.33, 0.6]}, "log10_rate_constant_per_s": {"rev-vdW-DF2": [-4.5, -0.7, 2.0], "r²SCAN+rVV10": [-7.0, -2.8, 0.2], "optB88-vdW": [-4.9, -1.0, 1.7], "RPBE": [4.5, 6.8, 8.3], "range": [11.5, 9.6, 8.1], "range_without_RPBE": [2.5, 2.1, 1.8]}}, "in_rev-vdW-DF2": {"bonded": "Al to 3 Al and 2 Cu; H to 1 Al (×2)", "bonds_to_the_slab_Å": {"Al1–Cu(s)": [2.56, 2.86], "Al1–Al(s)": [2.69, 2.73, 2.98], "H12–Al(s)": [1.73], "H13–Al(s)": [1.74]}, "own_bonds_Å": {"C2–C4": 1.42, "C4–C6": 1.39, "Al1–C8": 2.06, "C6–C8": 1.45, "Al1–C10": 2.55, "C2–C10": 1.4, "C8–C10": 1.46, "Al1–H12": 1.77, "Al1–H13": 1.74}, "bader_charge_e": -0.64, "bader_charges_e": {"Al1": 1.69, "C2": -0.07, "C4": -0.05, "C6": -0.09, "C8": -0.5, "C10": -0.14}, "work_function_eV": {"clean": 4.09, "with_it": 4.02}, "d_band_centre_of_the_bonded_atoms_when_clean_eV": -3.59, "largest_move_of_a_slab_atom_Å": 0.3, "wavenumbers_cm-1": "32 54 63 93 127 148 210 216 401 541 586 624 656 728 742 757 818 819 849 885 977 987 1049 1058 1070 1107 1178 1236 1308 1312 1365 1408 1457 1481 3074 3101 3113 3126 3134", "poses_and_their_eV_above_it_on_the_structures_mesh": [["Al to 3 Al and 2 Cu; H to 1 Al (×2)", 0.0], ["Al to 3 Al and 2 Cu; H to 1 Al (×2)", 0.06], ["Al to 2 Al and 1 Cu; H to 1 Al (×2)", 0.25]], "structure_Å": "Al1 0.00 0.00 1.63; C2 -2.85 0.27 3.14; H3 -3.80 0.73 2.89; C4 -2.61 -1.12 3.29; H5 -3.36 -1.91 3.17; C6 -1.27 -1.32 3.59; H7 -0.78 -2.28 3.78; C8 -0.61 -0.03 3.61; H9 0.30 0.18 4.17; C10 -1.64 0.95 3.33; H11 -1.50 2.03 3.34; H12 1.56 -0.84 1.66; H13 0.88 1.50 1.62; Cu(s) 0.11 0.18 -1.22; Al(s) 1.27 2.20 0.07; Cu(s) -1.02 -1.67 -0.01; Al(s) 1.54 -1.56 0.09; Al(s) -2.13 0.56 0.03"}, "run_times": ["a search for a fragment's poses with the learned potential PET-MAD (128 atoms): 979 s on 16 vCPUs (AMD EPYC).", "relaxations with a learned potential, and not DFT (128 atoms): 21 s on one shared H100.", "rev-vdW-DF2 relaxation of a slab, 6 runs (115 to 128 atoms): 109 to 681 s each on 16 vCPUs (AMD EPYC, Intel Xeon).", "rev-vdW-DF2 single point on a slab, with a search for lower electronic states, 3 runs (115 to 128 atoms): 36 to 521 s each on 16 vCPUs (AMD EPYC).", "r²SCAN+rVV10 single point on a slab, with a search for lower electronic states, 2 runs (115 to 128 atoms): 228 to 423 s each on 16 vCPUs (AMD EPYC, Intel Xeon).", "optB88-vdW single point on a slab, with a search for lower electronic states, 2 runs (115 to 128 atoms): 135 to 154 s each on 16 vCPUs (Intel Xeon).", "RPBE single point on a slab, with a search for lower electronic states, 2 runs (115 to 128 atoms): 53 to 85 s each on 16 vCPUs (AMD EPYC).", "rev-vdW-DF2 force constants of an adsorbate by finite differences in the DFT code, 3 runs (128 atoms): 567 to 1,753 s each on 16 vCPUs (AMD EPYC, Intel Xeon)."]}